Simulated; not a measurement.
{"property": "core-level binding energies and their shifts (XPS)", "surface": "bare Si(100), with buckled dimers (p(2×2))", "species": "HNMe2 (dimethylamine), adsorbed whole. Its N is bonded to 1 Si of the surface.", "structure_from": "r²SCAN+rVV10 in our DFT code relaxed it, after a search with a learned potential. It's the lowest structure found in which the adsorbate stays whole, and its reactions, which may lead lower, weren't searched for. In that functional it lies at -2.02 eV from the clean slab and the free adsorbate.", "series": ["Core levels after adsorption of ammonia and the methylamines on bare Si(100), with buckled dimers (p(2×2)), changing the number of methyl groups", "Core levels after adsorption of the secondary amines on bare Si(100), with buckled dimers (p(2×2)), changing the alkyl groups", "Core levels after adsorption of HNMe2 on the bare (100) faces of group IV, changing the crystal", "Core levels after adsorption of HNMe2 on Si(100), changing how the surface is ended"], "slab": "The slab was cut from the bulk crystal, with 7 atomic layers and an H-capped back. The lowest 2 layers and their H are held. Here its cell has 56 Si, 23 H, 2 C and N in all, on 1.18 nm², which makes 0.85 of the added species per nm². The p(2×2) buckling stands in for the real face's closely related c(4×2).", "definition": "A binding energy is the energy that takes one electron out of that atom's core shell, with the other electrons relaxed and the nuclei held, as in the main line of an X-ray photoelectron spectrum (XPS). It counts from the clean face's vacuum level, with the substrate's own lines held where they are on the clean face, as spectra are aligned in practice. A measured spectrum counts from the sample's Fermi level, and so lies several eV lower, so it's the distances between the lines here, the substrate's included, that compare with one. A shift is this line less the other, so that a positive one is a higher binding energy. Its initial-state part is the change in the depth of the shell's Kohn–Sham level without a hole, and its final-state part is the rest, which is negative where the hole is better screened. Satellites, multiplets and vibrations are left out.", "method": "Plane-wave PAW DFT in VASP 6.6.1, in r²SCAN, HSE06 and PBEsol, all on that one structure, with a cutoff of 450 eV, real-space projectors, Gaussian smearing of 0.05 eV, a shifted 2×2 mesh, and the Coulomb kernel cut off across the vacuum. The PAW files are Si_GW, H, C and N_GW. Each energy is the difference of two self-consistent total energies, with and without the hole (ΔSCF). The hole is spherical and has no spin, and the rest of the core is frozen. The runs have no spin. The electron leaves the slab. Our own classical correction turns the thin slab, with a hole in every cell, into a thick solid with one hole. It treats the hole as a charge in a layered dielectric (after Komsa and Pasquarello, Phys. Rev. Lett. 110, 095505, 2013), whose permittivity is the slab's own answer to a field in r²SCAN. With a hole the bands' fillings are held, with few or no empty bands, so VASP's warnings of too few bands and of their order are expected. The energy is minimised until a step gains under 3 meV, or for at most 16 steps (twice, if those still gain over 30), in PBEsol from the ground state's orbitals, and then in each other functional from the last one's. That aims at the state which grows out of the ground state, though where the hole pulls an empty level down, electrons can drift into it. HSE06 took one point of that mesh, plus r²SCAN's change from there to the whole mesh. Charges are Bader's, from critic2, and count the hole's own. They're only a rough guide to a shift, since a hole makes its atom's basin swell, and the border between two atoms of one element moves easily. So a species' gain of Bader electrons overstates what the hole draws from the slab, most of all where its atom is bonded to the surface. A bond here is a distance within about 0.4 Å of the sum of two covalent radii.", "scale": "The calculation gives only differences, so each functional is made to match one measured line of each element, which no shift depends on: N 1s at 405.52 eV in NH3 gas (as given by Jana and Herbert, 2023); C 1s at 290.84 eV in CH4 gas (as given by Wang and Chong, 2025); Si 2p3/2 at 107.1 eV in SiH4 gas (our estimate from the 107.3 eV that Ozaki et al., 2016 give for Si 2p, which we take for the doublet's centre).", "known_errors": "Our lab check was on bare and ended faces of Si, Ge, diamond and SiC, small organic molecules on Si and Ge, and bare III–V faces. r²SCAN missed 31 measured shifts between two lines of one element in one sample by 0.12 eV on average, or 25% of their mean size (HSE06 by 0.12 eV and PBEsol by 0.14 eV), and by 0.6 at most, and had the right sign in 24 of the 25 of 0.2 eV or more. It missed 6 distances between lines of unlike elements by 0.17 eV on average, or 0.06% (HSE06 by 0.16 eV and PBEsol by 0.24 eV), and by 0.3 at most. In a change of those from one species or surface to another it missed by 0.23 eV, or 25% of the changes' mean size. That met our own marks. On the molecules by which we chose the PAW files, r²SCAN's shifts differed on average from those of all-electron PySCF, whose whole core relaxes, by 0.04 eV for N (1%; 8 molecules; 0.02 eV in the final-state part alone), 0.05 eV for C (1%; 10 molecules; 0.03 eV in the final-state part alone) and 0.18 eV for Si (7%; 6 molecules; 0.11 eV in the final-state part alone). In tests on a few insulators and semiconductors, a line moved by 0.03 eV on average and 0.16 at most with the holes twice as far apart, at the same coverage (21 holes, in PBEsol); by 0.03 eV on average and 0.10 at most with a thicker slab (9 holes, in PBEsol); by 0.01 eV on average and 0.08 at most with a finer k-mesh (15 holes, in PBEsol); by 0.03 eV on average and 0.13 at most with a cutoff of 600 eV and exact projectors (9 holes, in r²SCAN). No shift of a surface species from a free molecule was checked against measurements, and such a one also has the error of the face's vacuum level. The lines are for this coverage, and include the field of the species in the other cells. In three PBEsol tests outside metals, a quarter of the coverage moved a line by 0.14 to 0.37 eV, or 14 to 27% of the species' change to the vacuum level. A line also depends on its structure: bonds 0.02 Å shorter moved one molecule's Hf 4f by 0.22 eV.", "substrate": {"about": "Its own lines are of a hole on one atom near the clean slab's middle, which is only 4 Å under its outermost atoms, moved by their initial-state shifts to the mean of that element's atoms there.", "binding_energy_eV": {"Si 2p3/2": {"r²SCAN": 104.24, "HSE06": 104.29, "PBEsol": 104.34}}, "standard_deviation_of_those_atoms'_levels_in_r²SCAN_eV": {"Si": 0.17}, "electronic_permittivity_in_the_slab's_middle_in_r²SCAN": 12.8, "change_of_the_vacuum_level_from_the_clean_face's_in_r²SCAN_eV": -1.04}, "lines": [{"line": "N 1s", "atom": "N1", "which_is": "N in HNMe2, bonded to H and 2 C, and to Si of the surface", "atoms_like_it_with_itself": 1, "bond_lengths_ang": {"H": [1.03], "C": [1.48, 1.49], "surface Si": [1.94]}, "height_over_the_clean_face's_outermost_heavy_atom_ang": 1.4, "binding_energy_eV": {"r²SCAN": 406.36, "HSE06": 406.38, "PBEsol": 406.31}, "shifts": [{"from": "free HNMe2's N bonded to H and 2 C", "eV": {"r²SCAN": 1.5, "HSE06": 1.5, "PBEsol": 1.35}, "initial-state_part_in_r²SCAN_eV": 4.08, "final-state_part_in_r²SCAN_eV": -2.58}], "in_r²SCAN": {"bader_charge_without_and_with_the_hole_e": [-1.38, -1.31], "species'_gain_of_bader_electrons_with_the_hole": 0.26, "correction_for_the_hole's_images_already_included_eV": 2.6}}, {"line": "C 1s", "atom": "C2", "which_is": "C in HNMe2, bonded to 3 H and N", "atoms_like_it_with_itself": 2, "bond_lengths_ang": {"H": [1.09, 1.09, 1.09], "N": [1.49]}, "height_over_the_clean_face's_outermost_heavy_atom_ang": 2.4, "binding_energy_eV": {"r²SCAN": 291.51, "HSE06": 291.51, "PBEsol": 291.39}, "shifts": [{"from": "free HNMe2's C bonded to 3 H and N", "eV": {"r²SCAN": 0.11, "HSE06": 0.1, "PBEsol": -0.02}, "initial-state_part_in_r²SCAN_eV": 2.14, "final-state_part_in_r²SCAN_eV": -2.03}], "in_r²SCAN": {"bader_charge_without_and_with_the_hole_e": [0.33, -0.81], "species'_gain_of_bader_electrons_with_the_hole": 0.23, "range_of_the_like_atoms'_initial-state_shifts_from_this_one_eV": [0.0, 0.05], "correction_for_the_hole's_images_already_included_eV": 2.8}}, {"line": "Si 2p3/2", "atom": "Si3", "which_is": "surface Si bonded to 3 Si, and to N of the species", "atoms_like_it_with_itself": 1, "bond_lengths_ang": {"Si": [2.36, 2.37, 2.41], "species N": [1.94]}, "height_over_the_clean_face's_outermost_heavy_atom_ang": -0.4, "binding_energy_eV": {"r²SCAN": 104.97, "HSE06": 105.04, "PBEsol": 105.01}, "shifts": [{"from": "the substrate's own line", "eV": {"r²SCAN": 0.72, "HSE06": 0.74, "PBEsol": 0.67}, "initial-state_part_in_r²SCAN_eV": 0.58, "final-state_part_in_r²SCAN_eV": 0.14}], "in_r²SCAN": {"bader_charge_without_and_with_the_hole_e": [0.25, -0.57], "correction_for_the_hole's_images_already_included_eV": 2.33}}], "agreement_of_the_functionals": {"shifts_whose_sign_they_agree_on": 2, "shifts_whose_sign_they_disagree_on": 0, "other_shifts_within_0.1_eV_of_zero_in_one_or_more": 1, "their_mean_span": "0.12 eV, or 15% of the shifts' mean size"}, "clean_face's_top_atoms'_binding_energies_in_r²SCAN_eV": ["Si bonded to 3 Si, 0.0 Å deep: 103.74", "Si bonded to 4 Si, 1.5 Å deep: 104.27", "Si bonded to 3 Si, 0.7 Å deep: 104.46"], "structure": {"about": "In Å, with z along the outward normal. The atoms with lines are numbered, and the rest of the species and the slab's nearest atoms follow.", "cell_ang": [[10.872, 0.0, 0.0], [0.0, 10.872, 0.0], [0.0, 0.0, 23.0]], "atoms": ["N1 0.00 0.00 0.00", "C2 1.05 0.30 1.01", "Si3 0.68 -0.38 -1.78", "C -1.04 1.06 -0.02", "H 1.76 -0.53 1.03", "H 1.56 1.21 0.72", "H 0.58 0.43 1.99", "H -0.46 -0.88 0.26", "H -1.83 0.78 -0.71", "H -0.58 1.99 -0.36", "H -1.46 1.20 0.98", "Si -1.23 -1.25 -2.87", "Si 1.55 1.57 -2.80", "Si 2.35 -2.07 -1.35", "Si 3.23 2.54 -1.40", "Si -3.16 3.46 -1.39", "Si -2.18 -2.87 -1.39", "Si -4.03 1.76 -2.83", "Si 2.76 0.26 -4.33", "Si 0.06 -2.47 -4.38", "Si -2.65 0.25 -4.07", "Si -1.46 4.34 -2.82", "Si 3.97 -1.12 -2.81", "Si 1.42 -3.67 -2.85"]}, "run_times": ["the ground state of a slab in VASP, in PBEsol and then r²SCAN, with its answer to a field (82 atoms): 614 s on 16 vCPUs (AMD EPYC).", "the ground state of a slab in VASP, in PBEsol and then r²SCAN and then HSE06 (82 atoms): 483 s on 16 vCPUs (AMD EPYC).", "a core hole of a slab in VASP, in PBEsol and then r²SCAN, 3 runs (82 atoms): 208 to 304 s each on 16 vCPUs (AMD EPYC).", "a core hole of a slab in VASP, in PBEsol and then r²SCAN and then HSE06, 3 runs (82 atoms): 425 to 1,393 s each on 16 vCPUs (AMD EPYC)."]}